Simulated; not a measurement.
{"formula": "NiGaF6", "space_group": "R-3", "property": "lattice thermal conductivity", "of": {"temperature_K": 600}, "method": {"name": "the phonons' Boltzmann equation with three-phonon, four-phonon and isotope scattering but none by spins, and wave-like tunnelling between branches, on forces from r²SCAN+U", "program": "The DFT code, phono3py 4.13 and FourPhonon 1.3, with our own scripts for the force constants", "known_error": "In our test of r²SCAN near 300 K on 7 crystals with such strongly damped phonons, it was typically a factor of 1.4 from the measured value, and mostly too low. None of those was a metal or a magnet, or held hydrogen."}, "notes": ["The crystal is taken as perfectly ordered, and any mixing of its elements on one kind of site, as in a solid solution, would usually lower the conductivity, and greatly if their masses differ widely.", "The conductivity is a mean over directions, for the perfect lattice as it is at 0 K, whether or not that survives to this temperature.", "The force constants were fitted to the forces in 84 randomly displaced supercells, with Born charges found by perturbation theory with PBEsol+U, on the crystal as relaxed in that, with a U of 6.2 eV on Ni.", "The forces are those of the antiferromagnetic state that was calculated, at 0 K. Heat that the spins carry is left out, and so is their scattering of phonons. That scattering would lower the lattice's part, above all where the spins are disordered. In our test at 300 K, MnF₂, MnO and MnTe, and NiO and Fe₂O₃ with a U, came out at 0.7 to 1.4 times their measured conductivities, but Cr₂O₃ at 3.4 times.", "The strongest bonds set the cubic forces' share, which says little of a loosely held atom.", "The carriers' medians are weighted by the heat that each mode carries, and that of the free path needn't be the product of the other two. These medians follow whichever modes still carry the heat, so more scattering can raise them.", "Branches are counted from the lowest at each wavevector.", "The phonons' mesh has 1,089 wavevectors, and a listed mode's share of the heat is that of all its equivalent wavevectors together. The modes nearest Γ also stand for the longer waves that the mesh misses, so their shares, and those of the lowest frequencies, depend on the mesh.", "Tunnelling between branches is in the conductivity, and is left out of the shares of the heat and of the medians.", "The heat capacity and the diffusivity too are the vibrations' alone.", "Wavevectors q are in the reciprocal axes of the conventional cell.", "The remaining notes are on the crystal's structure and ground state.", "In our tests on five chlorides and bromides, the gap in r²SCAN with a U was up to 1.5 eV too narrow. We have tested no fluoride, whose gap may be several eV too narrow.", "r²SCAN+U can choose the wrong magnetic order, or give one to a crystal that really has none."], "caution": "Some of these results are doubtful; see the notes after them.", "values": {"conductivity_W_per_m_K": 5.3, "conductivity_by_axis_W_per_m_K": {"a": 4.7, "b": 4.7, "c": 6.6}, "isotopically_pure_conductivity_W_per_m_K": 5.3, "conductivity_in_100_nm_grains_W_per_m_K": 4.5, "conductivity_by_axis_within_one_100_nm_grain_W_per_m_K": {"a": 4.1, "b": 4.1, "c": 5.5}, "frequency_below_which_heat_is_carried_in_100_nm_grains_cm-1": {"50%": 93, "90%": 321}, "percent_of_heat_by_the_lowest_three_branches_in_100_nm_grains": 77, "lattice_thermal_diffusivity_mm2_per_s": 1.5, "isochoric_heat_capacity_MJ_per_m3_K": 3.45, "heat_carriers": {"median_free_path_nm": 9.7, "median_speed_km_per_s": 3.4, "median_lifetime_ps": 2.7, "percent_of_heat_capacity_that_carries_half_the_heat": 2.2}, "frequency_below_which_heat_is_carried_cm-1": {"50%": 84, "90%": 279}, "percent_of_heat_by_frequency_cm-1": {"0 to 50": 27, "50 to 100": 35, "100 to 150": 19, "150 to 200": 5, "200 to 250": 3, "250 to 300": 2, "300 to 350": 1, "350 to 400": 2, "400 to 450": 2, "over 450": 4}, "percent_of_heat_by_branch": {"1": 33, "2": 30, "3": 17, "4": 1, "5": 1, "6": 1, "7 to 24": 16}, "modes_that_carry_the_most_heat": [{"branch": 1, "at": "q = (1/11, 0, 0)", "equivalent_wavevectors": 6, "frequency_cm-1": 23, "speed_km_per_s": 4.3, "lifetime_ps": 25, "percent_of_heat": 4.0}, {"branch": 2, "at": "q = (1/11, 0, 0)", "equivalent_wavevectors": 6, "frequency_cm-1": 24, "speed_km_per_s": 3.9, "lifetime_ps": 25, "percent_of_heat": 3.4}, {"branch": 2, "at": "q = (0, 1/11, 1/3)", "equivalent_wavevectors": 6, "frequency_cm-1": 34, "speed_km_per_s": 4.0, "lifetime_ps": 19, "percent_of_heat": 2.7}, {"branch": 3, "at": "q = (1/11, 0, 0)", "equivalent_wavevectors": 6, "frequency_cm-1": 36, "speed_km_per_s": 5.8, "lifetime_ps": 8.9, "percent_of_heat": 2.6}, {"branch": 3, "at": "q = (0, 0, 1/3)", "equivalent_wavevectors": 2, "frequency_cm-1": 48, "speed_km_per_s": 5.5, "lifetime_ps": 13, "percent_of_heat": 1.6}, {"branch": 1, "at": "q = (1/11, 0, 1/3)", "equivalent_wavevectors": 6, "frequency_cm-1": 28, "speed_km_per_s": 2.6, "lifetime_ps": 26, "percent_of_heat": 1.6}, {"branch": 1, "at": "q = (0, 1/11, 1/3)", "equivalent_wavevectors": 6, "frequency_cm-1": 30, "speed_km_per_s": 3.0, "lifetime_ps": 16, "percent_of_heat": 1.3}, {"branch": 3, "at": "q = (1/11, 0, 1/3)", "equivalent_wavevectors": 6, "frequency_cm-1": 59, "speed_km_per_s": 5.1, "lifetime_ps": 4.4, "percent_of_heat": 1.1}], "heat_capacity_weighted_anharmonic_linewidth_percent_of_frequency": 5.0, "cubic_forces_at_classical_thermal_displacements_percent_of_harmonic": 26, "four_phonon_percent_of_heat_carrying_phonons_scattering": 14, "tunnelling_percent_of_conductivity": 12}, "structure": {"cell": {"a": 4.913, "c": 13.057}, "sites": [["Ni", "3a", 0, 0, 0], ["Ga", "3b", 0, 0, 0.5], ["F", "18f", -0.0007, 0.3722, 0.7502]], "relaxed_in": "r²SCAN+U (U = 2.4 eV on Ni)", "starting_structure": "a calculated one, made by putting other elements into a structure from the Materials Project or the Crystallography Open Database and relaxing it with the learned potential PET-OMat"}, "ground_state": {"method": "r²SCAN+U", "program": "dft", "energy_above_hull_meV_per_atom": 31, "magnetic_order": "antiferromagnetic"}, "notes_on_the_results": {"notes": ["The conductivity would be 14% higher without four-phonon scattering, and unchanged in the relaxation-time approximation.", "Our own correction for the longest sound waves, which phono3py's mesh samples poorly, gives 8% of the conductivity.", "The grains' walls are taken to scatter every phonon. The conductivity in grains includes 0.66 W/(m K) of tunnelling, which was calculated again with the walls' scattering added to the modes' widths. The values by axis within one grain include tunnelling.", "Tunnelling isn't calculated again for the mean values without four-phonon scattering and with one isotope of each element, but is held at 0.65 W/(m K).", "By the fitted force constants, the lowest optical mode at Γ is 152 cm⁻¹, with 100% of its kinetic energy on F; and the lowest mode of the waves that double the cell, at q = (0, 1/2, 1), is 79 cm⁻¹, with 36% of its kinetic energy on Ga, 35% on F and 28% on Ni. A mode can be low because its atoms are heavy, so these shares needn't show which atom is held most loosely.", "At 600 K its phonons are strongly damped. Heat then also shifts their frequencies, which is left out, and can change the value by a third or more.", "A separate calculation of its harmonic spectrum, by frozen waves, found no imaginary mode at its own wavevectors."]}, "run_times": {"this_property": ["Drawing of randomly displaced supercells: 2 s on 4 vCPUs (AMD EPYC).", "r²SCAN+U single point, 88 runs (spin-polarised): from 18 s (48 atoms, 2×2×2 k-mesh) to 3.0 min (80 atoms, 18 k-points) on 16 vCPUs (AMD EPYC), summing to 70 min.", "PBEsol+U single point, 4 runs (16 atoms, spin-polarised): from 5 s (32 k-points, light settings) to 8 s (50 k-points) on 4 vCPUs (AMD EPYC), summing to 25 s.", "PBEsol+U single point (16 atoms, 256 k-points, spin-polarised): 9 s on 16 vCPUs (AMD EPYC).", "PBEsol+U search for the lowest filling of the orbitals, 2 runs (16 atoms, 16 k-points, spin-polarised, light settings): 3 s to 2.6 min each on 4 vCPUs (AMD EPYC).", "PBEsol+U relaxation (16 atoms, 50 k-points, spin-polarised, 6 steps): 12 s on 4 vCPUs (AMD EPYC).", "PBEsol+U single point with band energies, 3 runs (16 atoms, 256 k-points, spin-polarised): from 11 s (bands at 38 k-points) to 13 s (bands at 78 k-points) on 16 vCPUs (AMD EPYC), summing to 36 s.", "PBEsol+U DFPT permittivity and Born charges with their ground state (16 atoms, 98 k-points, further k-points of its own for the field's response, spin-polarised): 33 s on 16 vCPUs (AMD EPYC).", "phono3py and FourPhonon, phonon Boltzmann transport with three-phonon scattering and randomly sampled four-phonon processes, after a fit of force constants to given forces (8 atoms, 1,089 three-phonon q-points): 3.2 min on 16 vCPUs (Intel Xeon).", "Together these used 20 vCPU-hours."]}}